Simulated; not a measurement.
{"formula": "Ba2SiPo2S2", "space_group": "P2_1/m", "property": "Bader charges", "method": {"name": "r²SCAN+rVV10, with Bader's analysis of the density", "program": "our DFT code", "known_error": "In our tests on over 100 crystals, our DFT code's and VASP's mean charges of an element differed by 0.01 e in the median, and by about 0.3 e at most, in perchlorates, where our DFT code's match a calculation with all the electrons."}, "notes": ["A Bader charge is not an oxidation state: in a salt it's usually smaller, and in an alloy it also counts how the atoms share the space.", "Our own script averages the atoms' charges, and gives any maximum of the density on a bond between two like atoms of a non-metal or metalloid to those atoms.", "The values leave out spin–orbit coupling.", "The remaining notes are on the crystal's structure and ground state.", "Nearly all the compounds of Po from which the hull is built are copies of like elements' compounds, so a missing competing phase is likelier than usual.", "Without spin–orbit coupling, the gap in r²SCAN+rVV10 of a compound of Pb, Bi or Po can be far wider than the real one, as it is in PbTe and Bi₂Te₃.", "With spin–orbit coupling a gap in r²SCAN+rVV10 is usually too narrow, so it needn't be nearer the real one than the gap without."], "structure": {"cell": {"a": 7.353, "b": 7.08, "c": 9.154, "beta": 108.11}, "sites": [["Ba", "2e", 0.2016, 0.25, 0.0517], ["Ba", "2e", 0.2104, 0.25, 0.5509], ["Si", "2e", 0.7923, 0.25, 0.6974], ["Po", "2e", 0.6202, 0.25, 0.402], ["Po", "2e", 0.6169, 0.25, 0.9064], ["S", "4f", 0.0205, 0.5115, 0.2544]], "relaxed_in": "r²SCAN+rVV10", "starting_structure": "a guess, made by putting other elements into another crystal's structure, with its cell estimated from like compounds, by learned potentials and a fit to DFT's volumes"}, "values": {"mean_charges_e": {"Ba": 1.45, "Si": 1.6, "Po": -0.82, "S": -1.42}, "mean_basin_volumes_Å3": {"Ba": 27.6, "Si": 11.9, "Po": 48.8, "S": 30.8}}, "ground_state": {"method": "r²SCAN+rVV10", "program": "our DFT code", "energy_above_hull_meV_per_atom": 0, "magnetic_order": "none"}, "run_times": {"this_property": ["Our DFT code, r²SCAN+rVV10 single point with Bader charges (14 atoms, 90 k-points): 9 s on 16 vCPUs (AMD EPYC)."]}}